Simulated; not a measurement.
{"formula": "Re", "space_group": "P6_3/mmc", "property": "sound speeds, the Debye temperature, and rough estimates of the thermal conductivity", "method": {"name": "Christoffel's equation for sound, starting from the crystal as relaxed in r²SCAN+D4", "program": "dft", "run_in": "r²SCAN+D4", "by_quantity": ["Debye temperature, longitudinal speed of sound, transverse speed of sound: r²SCAN+D4, from the elastic constants"], "in_general": "The elastic constants, from strained cells in the ground state's own method, give the speeds and the Debye temperature. Cahill's model gives the conductivity of a glass, and Slack's formula a rough one for the crystal, with no scattering calculated and the anharmonicity guessed from Poisson's ratio. In our test on 51 measured crystals, with r²SCAN's elastic constants, Slack's was typically off by a factor of 2.6, either way. The ground state's own program gives the stresses. Our own scripts fit the elastic constants to them, and apply the published formulas."}, "values": {"longitudinal_sound_speed_of_a_polycrystal_in_km/s": 5.51, "shear_sound_speed_of_a_polycrystal_in_km/s": 2.94, "Debye_mean_of_the_sound_speeds_in_km/s": 3.28, "highest_sound_speed_in_any_direction_in_km/s": 5.84, "lowest_sound_speed_in_any_direction_in_km/s": 2.75, "acoustic_impedance_of_a_polycrystal_in_MRayl": 116.5, "Debye_temperature_from_the_elastic_constants_in_K": 399, "least_lattice_thermal_conductivity_at_300_K_by_Cahill's_model_in_W/(m_K)": 0.94, "lattice_thermal_conductivity_at_300_K_by_Slack's_formula_in_W/(m_K)": null}, "structure": {"cell": {"a": 2.753, "c": 4.455}, "sites": [["Re", "2c", "1/3", "2/3", 0.25]], "relaxed_in": "r²SCAN+D4", "starting_structure": "a measured one from the Crystallography Open Database"}, "notes_on_the_results": {"notes": ["Sound, from the elastic constants by the DFT code's r²SCAN+D4: in a polycrystal 5.51 km/s lengthwise and 2.94 in shear, from a bulk modulus of 398 GPa, a shear modulus of 183 GPa and a density of 21.14 g/cm³. Its acoustic impedance is 116.5 MRayl.", "The three waves' speeds in km/s are 5.60, 2.92 and 2.75 along a; 5.84, 2.75 and 2.75 along c. Over all directions they range from 2.75 to 5.84.", "Debye temperature: 399 K, from a mean speed of 3.28 km/s, which is over the single crystal's directions and weights the slowest waves most.", "Cahill's model gives 0.94 W/(m K) at 300 K for the conductivity that its lattice would have as a glass, which is roughly the least that it could have.", "In r²SCAN+D4 it is a metal, whose electrons carry and scatter heat, so Slack's estimate is left out.", "A scan of these strained cells with the program dftd4 found no sharp step in D4."]}, "run_times": {"this_calculation": ["r²SCAN+D4 relaxation in a fixed cell for the elastic constants, 5 runs (2 atoms, 16,200 k-points): from 3 s (1 step) to 56 s (8 steps) on 16 vCPUs (AMD EPYC), summing to 99 s.", "dftd4, D4 dispersion coefficients under strain (2 atoms): 1 s on 4 vCPUs (Intel Xeon).", "Together these used 26 vCPU-minutes."]}}